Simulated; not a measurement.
{"formula": "SrReO4F", "space_group": "C2/m", "property": "spin–orbit splittings at the band edges", "method": {"name": "r²SCAN with spin–orbit coupling", "program": "dft", "known_error": "In our tests on 11 semiconductors with no atom heavier than tellurium, r²SCAN's split-off energies were typically 5% under the measured ones (in Carrier and Wei, arXiv:cond-mat/0403409), while its gaps are usually too narrow, and its spin splittings have had only one test against measurement (Sakano et al., arXiv:1205.3005)."}, "notes": ["The bands, and so the gap, were made self-consistent with spin–orbit coupling, with no atom moved.", "The crystal has an inversion, which with time reversal keeps every level twofold, so no band's spins are split.", "Coordinates of k are in the reciprocal axes of the conventional cell.", "The remaining notes are on the crystal's structure and ground state.", "The gap in r²SCAN is typically 20 to 30% too narrow, by our tests."], "structure": {"cell": {"a": 9.921, "b": 7.909, "c": 7.313, "beta": 106.51}, "sites": [["Sr", "4i", 0.191, 0, 0.1184], ["Re", "4i", 0.3525, 0, 0.7336], ["O", "4i", 0.2757, 0, 0.4914], ["O", "4i", 0.4673, 0, 0.2209], ["O", "8j", 0.1973, 0.3234, 0.1612], ["F", "4i", 0.0258, 0, 0.8217]], "relaxed_in": "r²SCAN", "starting_structure": "a calculated one from the Alexandria database"}, "values": {"r²SCAN_gap_without_the_coupling_eV": 4.04, "r²SCAN_gap_with_the_coupling_eV": 4.02, "valence_top_at": "zone-boundary point k = (0.5, 0.5, 0)", "conduction_bottom_at": "zone-boundary point k = (0, 0, 0.5)", "valence_spin_splitting_meV": 0, "valence_spin_splitting_coefficient_α_eV_Å": 0, "conduction_spin_splitting_meV": 0, "conduction_spin_splitting_coefficient_α_eV_Å": 0}, "ground_state": {"method": "r²SCAN", "program": "dft", "energy_above_hull_meV_per_atom": 81, "magnetic_order": "none"}, "notes_on_the_results": {"notes": ["Without the coupling, neither edge is a threefold level that lies clear of the other bands, so no split-off energy is given."]}, "run_times": {"this_property": ["r²SCAN+SOC single point with band energies (14 atoms, 45 k-points, with a search for the band edges over many further k-points): 15 s on 16 vCPUs (Intel Xeon)."]}}